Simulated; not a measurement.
{"formula": "NH4V(NH3)O(PO4)", "space_group": "P2_1", "property": "infrared spectrum", "method": {"name": "r²SCAN+U+rVV10 (U = 1 eV on V), from the harmonic vibrations at Γ and the Born charges, with those charges from Berry phases, and with the electronic permittivity in HSE06", "program": "dft", "known_error": "In our tests of r²SCAN on 200 measured infrared and Raman lines of 41 crystals, half of the frequencies were within 1.6% and nine in ten within 7%, soft ones worst, but no intensity was compared with a measurement; none of those tests was on a magnet."}, "notes": ["In our tests HSE06's electronic permittivity was 5% below the measured one in MnO, and 7 to 25% below PBEsol+U's in four oxides.", "By symmetry, the optical modes are 47A + 46B, seen in both Raman and infrared spectra.", "Only a few kinds of bond are examined in naming a mode's motion, so it may also stretch others.", "The lines are at their harmonic, transverse frequencies. Stability away from Γ wasn't calculated. Intensities are areas, averaged over directions and for a mole of the formula as it's written. A relative one has the largest as 100. Brackets give the direction of the field that is absorbed. Only the main shares of the kinetic energy are given.", "Harmonic stretches of bonds to H lie several per cent above the real ones.", "The remaining notes are on the crystal's structure and ground state.", "r²SCAN+U+rVV10 can choose the wrong magnetic order, or give one to a crystal that really has none.", "A U can give moments to a compound with one d electron that really has none, as it does the metal SrVO₃, and VO₂, whose ions really pair."], "caution": "Some of these results are doubtful; see the notes after them.", "values": {"infrared_active_lines": 93, "strongest_line_cm-1": 3181, "its_intensity_km_per_mol": 1347, "total_intensity_km_per_mol": 12397, "highest_polar_longitudinal_frequency_cm-1": 3502, "lines": [{"frequency_cm-1": 75, "symmetry": "A (∥ b)", "relative_intensity": 0, "raman_active": true, "kinetic_energy": "O 61%, V 17%"}, {"frequency_cm-1": 89, "symmetry": "B (⊥ b)", "relative_intensity": 0, "raman_active": true, "kinetic_energy": "O 51%, V 33%"}, {"frequency_cm-1": 106, "symmetry": "A (∥ b)", "relative_intensity": 0, "raman_active": true, "kinetic_energy": "O 51%, V 40%"}, {"frequency_cm-1": 119, "symmetry": "B (⊥ b)", "relative_intensity": 0, "raman_active": true, "kinetic_energy": "O 75%"}, {"frequency_cm-1": 133, "symmetry": "A (∥ b)", "relative_intensity": 0, "raman_active": true, "kinetic_energy": "O 68%, N 20%"}, {"frequency_cm-1": 154, "symmetry": "B (⊥ b)", "relative_intensity": 1, "raman_active": true, "kinetic_energy": "O 81%"}, {"frequency_cm-1": 158, "symmetry": "A (∥ b)", "relative_intensity": 2, "raman_active": true, "kinetic_energy": "N 45%, O 31%"}, {"frequency_cm-1": 165, "symmetry": "A (∥ b)", "relative_intensity": 0, "raman_active": true, "kinetic_energy": "O 55%, N 20%, V 17%"}, {"frequency_cm-1": 186, "symmetry": "B (⊥ b)", "relative_intensity": 0, "raman_active": true, "kinetic_energy": "O 41%, N 36%"}, {"frequency_cm-1": 189, "symmetry": "A (∥ b)", "relative_intensity": 0, "raman_active": true, "kinetic_energy": "O 45%, N 35%"}, {"frequency_cm-1": 198, "symmetry": "B (⊥ b)", "relative_intensity": 2, "raman_active": true, "kinetic_energy": "N 62%, H 19%", "motion": "shifts NH₄ groups"}, {"frequency_cm-1": 198, "symmetry": "A (∥ b)", "relative_intensity": 0, "raman_active": true, "kinetic_energy": "N 59%, O 21%, H 18%", "motion": "shifts NH₄ groups"}, {"frequency_cm-1": 209, "symmetry": "B (⊥ b)", "relative_intensity": 2, "raman_active": true, "kinetic_energy": "O 64%, N 24%"}, {"frequency_cm-1": 219, "symmetry": "A (∥ b)", "relative_intensity": 0, "raman_active": true, "kinetic_energy": "O 56%, N 19%"}, {"frequency_cm-1": 231, "symmetry": "B (⊥ b)", "relative_intensity": 1, "raman_active": true, "kinetic_energy": "O 57%, N 26%"}, {"frequency_cm-1": 236, "symmetry": "A (∥ b)", "relative_intensity": 2, "raman_active": true, "kinetic_energy": "O 43%, N 35%"}, {"frequency_cm-1": 245, "symmetry": "B (⊥ b)", "relative_intensity": 2, "raman_active": true, "kinetic_energy": "N 50%, H 20%, O 18%"}, {"frequency_cm-1": 248, "symmetry": "A (∥ b)", "relative_intensity": 6, "raman_active": true, "kinetic_energy": "N 45%, O 29%"}, {"frequency_cm-1": 253, "symmetry": "B (⊥ b)", "relative_intensity": 8, "raman_active": true, "kinetic_energy": "N 48%, O 34%, H 15%"}, {"frequency_cm-1": 264, "symmetry": "A (∥ b)", "relative_intensity": 0, "raman_active": true, "kinetic_energy": "N 59%, O 19%, H 18%", "motion": "shifts NH₄ groups"}, {"frequency_cm-1": 267, "symmetry": "B (⊥ b)", "relative_intensity": 8, "raman_active": true, "kinetic_energy": "O 41%, V 24%, N 19%"}, {"frequency_cm-1": 278, "symmetry": "B (⊥ b)", "relative_intensity": 8, "raman_active": true, "kinetic_energy": "N 39%, O 36%, H 16%"}, {"frequency_cm-1": 282, "symmetry": "A (∥ b)", "relative_intensity": 3, "raman_active": true, "kinetic_energy": "O 66%, N 16%"}, {"frequency_cm-1": 287, "symmetry": "B (⊥ b)", "relative_intensity": 0, "raman_active": true, "kinetic_energy": "H 50%, O 30%, N 15%"}, {"frequency_cm-1": 290, "symmetry": "A (∥ b)", "relative_intensity": 3, "raman_active": true, "kinetic_energy": "H 66%, O 19%", "motion": "turns NH₃ groups"}, {"frequency_cm-1": 302, "symmetry": "B (⊥ b)", "relative_intensity": 1, "raman_active": true, "kinetic_energy": "H 41%, O 34%, N 21%"}, {"frequency_cm-1": 317, "symmetry": "A (∥ b)", "relative_intensity": 7, "raman_active": true, "kinetic_energy": "O 41%, H 25%, V 20%"}, {"frequency_cm-1": 333, "symmetry": "B (⊥ b)", "relative_intensity": 2, "raman_active": true, "kinetic_energy": "O 46%, V 23%, H 15%"}, {"frequency_cm-1": 350, "symmetry": "A (∥ b)", "relative_intensity": 4, "raman_active": true, "kinetic_energy": "V 49%, O 31%"}, {"frequency_cm-1": 367, "symmetry": "A (∥ b)", "relative_intensity": 0, "raman_active": true, "kinetic_energy": "O 65%, V 15%"}, {"frequency_cm-1": 377, "symmetry": "B (⊥ b)", "relative_intensity": 7, "raman_active": true, "kinetic_energy": "O 56%, H 19%"}, {"frequency_cm-1": 383, "symmetry": "B (⊥ b)", "relative_intensity": 0, "raman_active": true, "kinetic_energy": "H 78%", "motion": "turns NH₄ groups"}, {"frequency_cm-1": 387, "symmetry": "A (∥ b)", "relative_intensity": 0, "raman_active": true, "kinetic_energy": "H 74%, O 16%", "motion": "turns NH₄ groups"}, {"frequency_cm-1": 410, "symmetry": "A (∥ b)", "relative_intensity": 0, "raman_active": true, "kinetic_energy": "O 65%, H 19%"}, {"frequency_cm-1": 422, "symmetry": "B (⊥ b)", "relative_intensity": 0, "raman_active": true, "kinetic_energy": "H 92%", "motion": "turns NH₄ groups"}, {"frequency_cm-1": 428, "symmetry": "A (∥ b)", "relative_intensity": 2, "raman_active": true, "kinetic_energy": "N 47%, O 18%, H 17%", "motion": "shifts NH₃ groups"}, {"frequency_cm-1": 429, "symmetry": "B (⊥ b)", "relative_intensity": 0, "raman_active": true, "kinetic_energy": "N 36%, O 27%, V 24%"}, {"frequency_cm-1": 445, "symmetry": "A (∥ b)", "relative_intensity": 0, "raman_active": true, "kinetic_energy": "H 81%", "motion": "turns NH₄ groups"}, {"frequency_cm-1": 449, "symmetry": "B (⊥ b)", "relative_intensity": 7, "raman_active": true, "kinetic_energy": "V 32%, O 28%, N 16%"}, {"frequency_cm-1": 478, "symmetry": "A (∥ b)", "relative_intensity": 12, "raman_active": true, "kinetic_energy": "O 70%, V 15%"}, {"frequency_cm-1": 481, "symmetry": "B (⊥ b)", "relative_intensity": 2, "raman_active": true, "kinetic_energy": "O 68%, H 21%"}, {"frequency_cm-1": 499, "symmetry": "B (⊥ b)", "relative_intensity": 3, "raman_active": true, "kinetic_energy": "H 64%, O 29%", "motion": "turns NH₄ groups"}, {"frequency_cm-1": 524, "symmetry": "A (∥ b)", "relative_intensity": 3, "raman_active": true, "kinetic_energy": "O 76%, P 19%"}, {"frequency_cm-1": 542, "symmetry": "B (⊥ b)", "relative_intensity": 6, "raman_active": true, "kinetic_energy": "O 76%, P 18%"}, {"frequency_cm-1": 565, "symmetry": "A (∥ b)", "relative_intensity": 2, "raman_active": true, "kinetic_energy": "O 54%, H 25%, P 18%"}, {"frequency_cm-1": 577, "symmetry": "B (⊥ b)", "relative_intensity": 14, "raman_active": true, "kinetic_energy": "O 72%, P 19%"}, {"frequency_cm-1": 605, "symmetry": "A (∥ b)", "relative_intensity": 0, "raman_active": true, "kinetic_energy": "H 71%, O 22%", "motion": "turns NH₄ groups"}, {"frequency_cm-1": 650, "symmetry": "B (⊥ b)", "relative_intensity": 8, "raman_active": true, "kinetic_energy": "O 62%, P 28%"}, {"frequency_cm-1": 663, "symmetry": "A (∥ b)", "relative_intensity": 11, "raman_active": true, "kinetic_energy": "O 63%, P 19%"}, {"frequency_cm-1": 682, "symmetry": "A (∥ b)", "relative_intensity": 9, "raman_active": true, "kinetic_energy": "H 73%", "motion": "turns NH₃ groups"}, {"frequency_cm-1": 699, "symmetry": "B (⊥ b)", "relative_intensity": 2, "raman_active": true, "kinetic_energy": "H 79%", "motion": "turns NH₃ groups"}, {"frequency_cm-1": 767, "symmetry": "B (⊥ b)", "relative_intensity": 2, "raman_active": true, "kinetic_energy": "H 88%", "motion": "turns NH₃ groups"}, {"frequency_cm-1": 790, "symmetry": "A (∥ b)", "relative_intensity": 1, "raman_active": true, "kinetic_energy": "H 87%", "motion": "turns NH₃ groups"}, {"frequency_cm-1": 940, "symmetry": "A (∥ b)", "relative_intensity": 1, "raman_active": true, "kinetic_energy": "O 65%, P 33%", "motion": "stretches P–O"}, {"frequency_cm-1": 960, "symmetry": "B (⊥ b)", "relative_intensity": 21, "raman_active": true, "kinetic_energy": "O 92%", "motion": "stretches P–O"}, {"frequency_cm-1": 967, "symmetry": "A (∥ b)", "relative_intensity": 4, "raman_active": true, "kinetic_energy": "O 88%", "motion": "stretches P–O"}, {"frequency_cm-1": 970, "symmetry": "B (⊥ b)", "relative_intensity": 60, "raman_active": true, "kinetic_energy": "O 64%, P 33%", "motion": "stretches P–O"}, {"frequency_cm-1": 1007, "symmetry": "B (⊥ b)", "relative_intensity": 33, "raman_active": true, "kinetic_energy": "O 73%, V 21%", "motion": "stretches V–O"}, {"frequency_cm-1": 1015, "symmetry": "A (∥ b)", "relative_intensity": 5, "raman_active": true, "kinetic_energy": "O 70%, V 21%", "motion": "stretches V–O"}, {"frequency_cm-1": 1031, "symmetry": "A (∥ b)", "relative_intensity": 68, "raman_active": true, "kinetic_energy": "O 66%, P 33%", "motion": "stretches P–O"}, {"frequency_cm-1": 1049, "symmetry": "B (⊥ b)", "relative_intensity": 8, "raman_active": true, "kinetic_energy": "O 67%, P 32%", "motion": "stretches P–O"}, {"frequency_cm-1": 1088, "symmetry": "B (⊥ b)", "relative_intensity": 65, "raman_active": true, "kinetic_energy": "O 57%, P 41%", "motion": "stretches P–O"}, {"frequency_cm-1": 1115, "symmetry": "A (∥ b)", "relative_intensity": 7, "raman_active": true, "kinetic_energy": "O 58%, P 38%", "motion": "stretches P–O"}, {"frequency_cm-1": 1288, "symmetry": "A (∥ b)", "relative_intensity": 6, "raman_active": true, "kinetic_energy": "H 85%", "motion": "bends NH₃ groups"}, {"frequency_cm-1": 1332, "symmetry": "B (⊥ b)", "relative_intensity": 7, "raman_active": true, "kinetic_energy": "H 86%", "motion": "bends NH₃ groups"}, {"frequency_cm-1": 1439, "symmetry": "A (∥ b)", "relative_intensity": 0, "raman_active": true, "kinetic_energy": "H 87%", "motion": "bends NH₄ groups"}, {"frequency_cm-1": 1467, "symmetry": "B (⊥ b)", "relative_intensity": 11, "raman_active": true, "kinetic_energy": "H 88%", "motion": "bends NH₄ groups"}, {"frequency_cm-1": 1474, "symmetry": "A (∥ b)", "relative_intensity": 13, "raman_active": true, "kinetic_energy": "H 87%", "motion": "bends NH₄ groups"}, {"frequency_cm-1": 1498, "symmetry": "B (⊥ b)", "relative_intensity": 4, "raman_active": true, "kinetic_energy": "H 88%", "motion": "bends NH₄ groups"}, {"frequency_cm-1": 1508, "symmetry": "A (∥ b)", "relative_intensity": 0, "raman_active": true, "kinetic_energy": "H 89%", "motion": "bends NH₄ groups"}, {"frequency_cm-1": 1527, "symmetry": "B (⊥ b)", "relative_intensity": 17, "raman_active": true, "kinetic_energy": "H 88%", "motion": "bends NH₄ groups"}, {"frequency_cm-1": 1627, "symmetry": "A (∥ b)", "relative_intensity": 2, "raman_active": true, "kinetic_energy": "H 95%", "motion": "bends NH₃ groups"}, {"frequency_cm-1": 1630, "symmetry": "B (⊥ b)", "relative_intensity": 0, "raman_active": true, "kinetic_energy": "H 95%", "motion": "bends NH₃ groups"}, {"frequency_cm-1": 1662, "symmetry": "A (∥ b)", "relative_intensity": 0, "raman_active": true, "kinetic_energy": "H 95%", "motion": "bends NH₃ groups"}, {"frequency_cm-1": 1665, "symmetry": "B (⊥ b)", "relative_intensity": 4, "raman_active": true, "kinetic_energy": "H 96%", "motion": "bends NH₃ groups"}, {"frequency_cm-1": 1704, "symmetry": "A (∥ b)", "relative_intensity": 0, "raman_active": true, "kinetic_energy": "H 100%", "motion": "bends NH₄ groups"}, {"frequency_cm-1": 1722, "symmetry": "B (⊥ b)", "relative_intensity": 3, "raman_active": true, "kinetic_energy": "H 100%", "motion": "bends NH₄ groups"}, {"frequency_cm-1": 1768, "symmetry": "A (∥ b)", "relative_intensity": 0, "raman_active": true, "kinetic_energy": "H 100%", "motion": "bends NH₄ groups"}, {"frequency_cm-1": 1788, "symmetry": "B (⊥ b)", "relative_intensity": 0, "raman_active": true, "kinetic_energy": "H 100%", "motion": "bends NH₄ groups"}, {"frequency_cm-1": 3112, "symmetry": "A (∥ b)", "relative_intensity": 74, "raman_active": true, "kinetic_energy": "H 92%", "motion": "stretches N–H antisymmetrically"}, {"frequency_cm-1": 3112, "symmetry": "B (⊥ b)", "relative_intensity": 24, "raman_active": true, "kinetic_energy": "H 94%", "motion": "stretches N–H"}, {"frequency_cm-1": 3181, "symmetry": "B (⊥ b)", "relative_intensity": 100, "raman_active": true, "kinetic_energy": "H 93%", "motion": "stretches N–H"}, {"frequency_cm-1": 3181, "symmetry": "A (∥ b)", "relative_intensity": 5, "raman_active": true, "kinetic_energy": "H 94%", "motion": "stretches N–H"}, {"frequency_cm-1": 3292, "symmetry": "B (⊥ b)", "relative_intensity": 19, "raman_active": true, "kinetic_energy": "H 95%", "motion": "stretches N–H"}, {"frequency_cm-1": 3319, "symmetry": "A (∥ b)", "relative_intensity": 6, "raman_active": true, "kinetic_energy": "H 95%", "motion": "stretches N–H"}, {"frequency_cm-1": 3325, "symmetry": "A (∥ b)", "relative_intensity": 28, "raman_active": true, "kinetic_energy": "H 92%", "motion": "stretches N–H antisymmetrically"}, {"frequency_cm-1": 3333, "symmetry": "B (⊥ b)", "relative_intensity": 25, "raman_active": true, "kinetic_energy": "H 96%", "motion": "stretches N–H"}, {"frequency_cm-1": 3346, "symmetry": "A (∥ b)", "relative_intensity": 5, "raman_active": true, "kinetic_energy": "H 97%", "motion": "stretches N–H"}, {"frequency_cm-1": 3379, "symmetry": "B (⊥ b)", "relative_intensity": 93, "raman_active": true, "kinetic_energy": "H 92%", "motion": "stretches N–H antisymmetrically"}, {"frequency_cm-1": 3444, "symmetry": "A (∥ b)", "relative_intensity": 9, "raman_active": true, "kinetic_energy": "H 92%", "motion": "stretches N–H antisymmetrically"}, {"frequency_cm-1": 3450, "symmetry": "B (⊥ b)", "relative_intensity": 25, "raman_active": true, "kinetic_energy": "H 92%", "motion": "stretches N–H antisymmetrically"}, {"frequency_cm-1": 3499, "symmetry": "A (∥ b)", "relative_intensity": 6, "raman_active": true, "kinetic_energy": "H 92%", "motion": "stretches N–H antisymmetrically"}, {"frequency_cm-1": 3500, "symmetry": "B (⊥ b)", "relative_intensity": 3, "raman_active": true, "kinetic_energy": "H 92%", "motion": "stretches N–H antisymmetrically"}]}, "structure": {"cell": {"a": 6.727, "b": 4.869, "c": 8.317, "beta": 90.2}, "sites": [["V", "2a", 0.1472, 0, 0.3364], ["P", "2a", 0.1293, 0.9547, 0.7242], ["O", "2a", 0.0323, 0.2818, 0.1894], ["O", "2a", 0.0782, 0.2606, 0.7258], ["O", "2a", 0.1215, 0.8321, 0.5499], ["O", "2a", 0.3283, 0.8575, 0.245], ["O", "2a", 0.3334, 0.9151, 0.7991], ["N", "2a", 0.3351, 0.3103, 0.4396], ["N", "2a", 0.3333, 0.4347, 0.9837], ["H", "2a", 0.2052, 0.4074, 0.0502], ["H", "2a", 0.2607, 0.4808, 0.4775], ["H", "2a", 0.3243, 0.6134, 0.9163], ["H", "2a", 0.3479, 0.2727, 0.9058], ["H", "2a", 0.437, 0.3674, 0.3546], ["H", "2a", 0.4135, 0.2435, 0.537], ["H", "2a", 0.4523, 0.4432, 0.0611]], "relaxed_in": "r²SCAN+U+rVV10 (U = 1 eV on V)", "starting_structure": "a calculated one from the Materials Project"}, "ground_state": {"method": "r²SCAN+U+rVV10", "program": "dft", "energy_above_hull_meV_per_atom": 0, "magnetic_order": "ferromagnetic", "kind_of_order_is_decided_in_this_method": false}, "notes_on_the_results": {"notes": ["The second strongest line, at 3379 cm⁻¹, is 93% as strong as the strongest, so a small error could make them change places.", "The Born charges, as means over directions and each element's atoms, are 3.12 for V, 3.59 for P, −1.69 for O, −0.81 for N and 0.48 for H. A line's dipole needn't follow from the mean Born charges, since their principal values run from −3.25 to −0.71 for O, from −1.19 to −0.43 for N and from 0.19 to 1.29 for H.", "The remaining notes are on the crystal's structure and ground state.", "The magnetic order is undecided, since the lowest states are too close to rank with confidence."]}, "run_times": {"this_property": ["r²SCAN+U+rVV10 finite-difference Γ-point phonons with their ground state (32 atoms, 60 k-points, spin-polarised): 25 min on 16 vCPUs (Intel Xeon).", "r²SCAN+U+rVV10 single point with Berry-phase polarisation, 97 runs (32 atoms, 120 k-points, spin-polarised): 27 s to 1.7 min each on 16 vCPUs (Intel Xeon), summing to 81 min.", "HSE06 single point (32 atoms, 18 k-points, spin-polarised): 3.5 min on 16 vCPUs (Intel Xeon).", "HSE06 DFPT permittivity and Born charges with their ground state (32 atoms, 18 k-points, further k-points of its own for the field's response, spin-polarised): 4.7 min on 32 vCPUs (Intel Xeon).", "Together these used 32 vCPU-hours."]}}